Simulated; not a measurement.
{"formula": "Sr21In8Pb7", "space_group": "Fm-3m", "property": "surface energy and work function", "of": {"face": "(1 1 1)", "terminations": ["In, with Sr at 0.69 Å beneath it as cut", "3 Sr, with 3 Sr at 0.56 Å and 3 Pb at 0.86 Å beneath it as cut"]}, "method": {"name": "r²SCAN on a slab", "program": "dft", "known_error": "In our r²SCAN tests on four faces of Fe and Ni, work functions were 0.25 to 1.0 eV too low, and Fe's mean surface energy matched measurement; other magnets' are untested."}, "notes": ["The slab was started in the crystal's magnetic order, and no other was tried at the face.", "The surface stress is rough: in our test on one face of a metal, it went from 0.8 to 1.9 N/m with the mesh and the thickness.", "The cut breaks 12.0 Sr–Sr (3.90 to 4.41 Å), 6.7 Sr–Pb (3.51 to 3.73 Å), 4.5 Sr–In (3.42 to 3.55 Å) and 2.2 In–In (3.01 Å) bonds per nm², for the two new faces together.", "The slab's two sides differ, so its energy and stress are their means, and any pair of numbers is in the order of the terminations.", "The slab is bare and stoichiometric. A learned potential (PET-OMat) chose its cut and starting positions, from which r²SCAN relaxed it, with its middle held. A reconstruction may have been missed, and no other thickness was tried.", "The values leave out spin–orbit coupling."], "caution": "The crystal's structure or ground state is in some doubt; see the notes after the results.", "structure": {"cell": {"a": 17.562}, "sites": [["Sr", "4a", 0, 0, 0], ["Sr", "32f", 0.1282, 0.1282, 0.1282], ["Sr", "48i", 0.5, 0.1581, 0.1581], ["In", "32f", 0.3105, 0.3105, 0.3105], ["Pb", "4b", 0.5, 0.5, 0.5], ["Pb", "24e", 0.2124, 0, 0]], "relaxed_in": "r²SCAN", "starting_structure": "a calculated one from the Materials Project", "slab": {"atoms": 72, "thickness_A": 20.3, "surface_cell": {"a": 12.42, "b": 12.42, "gamma": 120.0}}}, "values": {"mean_surface_energy_J_per_m2": 0.64, "work_function_eV": [3.19, 2.66], "mean_tensile_surface_stress_averaged_over_directions_N_per_m": 0.4, "outer_atoms_move_out_from_slab_middle_A": [{"In": 0.1}, {"Sr": -0.17}]}, "ground_state": {"method": "r²SCAN", "program": "dft", "energy_above_hull_meV_per_atom": 6, "magnetic_order": "ferromagnetic"}, "notes_on_the_results": {"notes": ["Another cut of this face gives 0.54 J/m², as the mean of its two sides.", "The remaining notes are on the crystal's structure and ground state.", "DFT often gives a metal weak moments that the real one lacks, so this one's may not be real.", "The ground state's Fermi level lies less than 0.1 eV below a gap of about 0.7 eV, with 2 holes between them for every 36 atoms.", "The moments vanish in a run with spin–orbit coupling, so the magnetic order that is given may exist only without it."]}, "run_times": {"this_property": ["The learned potential PET-OMat, first guess at the structure, which DFT may not use (36 atoms): 10 s on 4 vCPUs (AMD EPYC).", "The learned potential PET-OMat, screening and relaxations of candidate slabs, 4 runs: from 52 s (at most 96 atoms, 1 face) to 2.0 min (at most 122 atoms, 3 faces) on 16 vCPUs, summing to 5.9 min.", "r²SCAN relaxation in a fixed cell, 6 runs (72 atoms, 9 k-points, spin-polarised, cell with vacuum): from 3.2 min (5 steps) to 23 min (7 steps) on 16 vCPUs, summing to 59 min.", "r²SCAN single point, 12 runs (spin-polarised): from 2.7 min (72 atoms, 25 k-points, cell with vacuum) to 15 min (36 atoms, 200 k-points) on 16 vCPUs, summing to 90 min.", "Together these used 41 vCPU-hours.", "These runs were for 6 cuts of its faces together."]}}